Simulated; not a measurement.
{"reaction": "[CuF]2 → 2 CuF", "what": "Splitting the dimer of copper monofluoride, in the gas", "about": "Each species is calculated as one uncharged molecule in vacuum, in its lowest form found, whatever its form in a real solid, liquid or vapour. Molecules are chosen to fill series, and some have never been made.", "series": ["Splitting the dimer of MF, in the gas", "Splitting the dimer of CuZ, in the gas"], "method": {"program": "The DFT code, in Gaussian basis sets, with all electrons and scalar relativity (X2C).", "structures": "Shapes, conformers and spins were searched with the learned potential OrbMol-v2. The lowest few of each spin were then relaxed in PBE0-D3(BJ), which also gave the harmonic vibrations. That used x2c-TZVPPall on C and H, and the energies' basis on other atoms.", "energies": "Single points on those structures, each with a search for lower electronic states, in x2c-TZVPPall (quadruple zeta from K on) with added diffuse functions, and with no counterpoise correction. Open shells are unrestricted, and so is a singlet where that lowers it. Each species has the spin that is lowest in ωB97M-V, which is the main method. ωB97M(2) is a double hybrid. Its second-order term can fail badly for a partly filled d shell, above all in the first row.", "CCSD(T)": "On restricted Hartree–Fock orbitals, in x2c-TZVPPall, plus MP2's change on going to x2c-QZVPPall with added diffuse functions. Hf to Hg instead have cc-pwCVTZ-PP and cc-pwCVQZ-PP, with core potentials. The valence is correlated, with any shells just under it, and the rest is frozen. It isn't extrapolated to a complete basis.", "thermal_terms": "An ideal gas at 1 bar, of rigid rotors with PBE0-D3(BJ)'s unscaled harmonic vibrations. The entropy of modes under about 100 cm⁻¹ is damped by Grimme's formula. Only one conformer counts, so entropies and free energies of floppy molecules are rough. All the methods share these terms, and the spin–orbit shift.", "charges_and_bond_orders": "Intrinsic charges and spin populations come from the DFT code's own form of intrinsic atomic orbitals, and bond orders are Wiberg–Mayer indices in similar orbitals.", "spin_orbit_coupling": "Only degenerate radicals' first-order lowering is counted, from their PBE0 orbitals, or for a free atom from the DFT code's built-in PBE atom."}, "check_against_measurements": "This reaction counts as unchecked, as the check had too few cases like it. On 20 measured enthalpies of splitting dimers (halides of Li, Na, K, Al, Ga, In, Sn and Fe, and Al2Me6), ωB97M-V is off by a mean of 5 kJ/mol (3.1%), and passes the marks that were set beforehand.", "check_of_the_search": "Of 139 random reactions that were searched again, with 2.5 times the effort and other random starts, 0 of 263 species and 2 of 32 saddles came out over 4 kJ/mol lower. The largest fall in a barrier was 41 kJ/mol (13%). The reaction enthalpies moved by a mean of 0.1 kJ/mol (0.04%). That leaves out 1 whose repeat hadn't ended.", "doubts": ["Some of these results are doubtful; see the notes after them."], "products_less_reactants": {"enthalpy_at_298_K_kJ_per_mol": {"ωB97M-V": 167.5, "PBE0-D3(BJ)": 176.1, "r²SCAN-D4": 210.4, "ωB97M(2)": 187.3, "CCSD(T)": 196.2}, "agreement": "The 5 values agree on its sign. They span 43 kJ/mol, or 26% of ωB97M-V's.", "its_parts_kJ_per_mol": {"ωB97M-V electronic energy": 170.7, "spin–orbit shift": 0.0, "PBE0-D3(BJ) zero-point energy": -4.7, "heating to 298 K": 1.4}, "PBE0-D3(BJ)_entropy_at_298_K_J_per_mol_K": 126, "ωB97M-V_Gibbs_energy_at_1_bar_kJ_per_mol": {"298 K": 130, "500 K": 104, "700 K": 79}, "D3(BJ)_dispersion's_part_of_PBE0's_value_kJ_per_mol": 4.1}, "ceilings_on_the_rate": {"method": "A rough ceiling, as no path was searched: the equilibrium constant, times the rate at which the two products would rejoin if every collision of hard spheres 5 Å across did so, and at most kT/h. A barrier to rejoining, a change of spin or the need to line up makes the real rate lower, perhaps by powers of ten. It's the forward rate alone, in the high-pressure limit, so a small molecule at a reactor's pressure can be far slower, and a surface far faster. The rates aren't checked against measurements, and an error of 10 kJ/mol changes one 8-fold at 300 °C. The methods share their entropies, whose error can be tenfold too, and isn't in the spread.", "200 °C": {"log10_of_the_rate_per_s": {"ωB97M-V": -2.4, "PBE0-D3(BJ)": -3.3, "r²SCAN-D4": -7.1, "ωB97M(2)": -4.6, "CCSD(T)": -5.6}, "spread_across_methods_in_powers_of_ten": 4.7, "in_ωB97M-V": {"set_by": "the products' parting", "ΔH_kJ_per_mol": 166, "log10_of_the_prefactor_of_exp(−ΔH/RT)_per_s": 16.0}}, "300 °C": {"log10_of_the_rate_per_s": {"ωB97M-V": 0.8, "PBE0-D3(BJ)": 0.0, "r²SCAN-D4": -3.1, "ωB97M(2)": -1.0, "CCSD(T)": -1.8}, "spread_across_methods_in_powers_of_ten": 3.9, "in_ωB97M-V": {"set_by": "the products' parting", "ΔH_kJ_per_mol": 166, "log10_of_the_prefactor_of_exp(−ΔH/RT)_per_s": 15.9}}, "400 °C": {"log10_of_the_rate_per_s": {"ωB97M-V": 3.0, "PBE0-D3(BJ)": 2.4, "r²SCAN-D4": -0.3, "ωB97M(2)": 1.5, "CCSD(T)": 0.8}, "spread_across_methods_in_powers_of_ten": 3.3, "in_ωB97M-V": {"set_by": "the products' parting", "ΔH_kJ_per_mol": 165, "log10_of_the_prefactor_of_exp(−ΔH/RT)_per_s": 15.8}}}, "species": [{"species": "[CuF]2", "name": "copper monofluoride dimer", "formula": "Cu2F2", "spin": "singlet", "spins_tried": ["singlet", "quintet"], "starts_relaxed": {"by the learned potential": 54, "by DFT, until clearly higher": 3}, "in_PBE0-D3(BJ)": {"bonds_to_the_centre": [{"ligand": "F", "count": 1, "binds": "bridging", "distances_Å": {"Cu–F": [1.83, 1.905]}, "sum_of_those_bonds'_orders": 0.56, "ligand's_intrinsic_charge_e": -0.7}, {"ligand": "F", "count": 1, "distances_Å": {"Cu–F": 1.729}, "bond_order": 0.44, "relaxed_force_constant_N_per_m": 370, "ligand's_intrinsic_charge_e": -0.74}], "distance_between_the_centres_Å": 2.378, "bond_order_between_the_centres": 0.32, "centre's_charge_e": {"intrinsic": 0.69, "Bader": 0.65}, "dipole_moment_D": 6.39, "highest_filled_level_eV": -7.17, "orbital_gap_eV": 3.44, "zero_point_energy_kJ_per_mol": 12.1, "entropy_at_298_K_J_per_mol_K": 326, "strongest_harmonic_infrared_bands_[cm⁻¹,km/mol]": [[100, 15], [180, 12], [341, 4], [510, 13], [677, 105]], "atoms_Å": "Cu 0.000 0.000 0.000; F -1.033 1.297 -0.939; Cu -1.209 -0.153 -2.042; F -1.315 -1.581 -3.010"}}, {"species": "CuF", "name": "copper monofluoride", "formula": "CuF", "spin": "singlet", "spins_tried": ["singlet", "triplet"], "starts_relaxed": {"by the learned potential": 14, "by DFT, until clearly higher": 2}, "in_PBE0-D3(BJ)": {"bonds_to_the_centre": [{"ligand": "F", "count": 1, "distances_Å": {"Cu–F": 1.744}, "bond_order": 0.54, "relaxed_force_constant_N_per_m": 330, "ligand's_intrinsic_charge_e": -0.72}], "centre's_charge_e": {"intrinsic": 0.72, "Bader": 0.69}, "dipole_moment_D": 4.99, "highest_filled_level_eV": -7.45, "orbital_gap_eV": 4.41, "zero_point_energy_kJ_per_mol": 3.7, "entropy_at_298_K_J_per_mol_K": 226, "strongest_harmonic_infrared_bands_[cm⁻¹,km/mol]": [[619, 56]], "atoms_Å": "Cu 0.000 0.000 0.000; F -0.003 0.625 1.628"}}], "notes_on_the_results": {"doubts": ["ωB97M-V's reaction energy is 29 kJ/mol below CCSD(T)'s 199 (both electronic), so the main value is unsure.", "CCSD(T) is unsure for CuF, whose T1 diagnostic is 0.040."], "remarks": ["The dimer is bridged by 1 F."]}, "run_times": ["search over shapes, conformers and spins, with the learned potential OrbMol-v2, 2 runs (2 to 4 atoms): 11 to 37 s each on 4 vCPUs (AMD EPYC).", "PBE0-D3(BJ) relaxations and vibrations, in the DFT code (4 atoms): 217 s on 8 vCPUs (AMD EPYC).", "single points in four functionals, with PBE0's charges and bond orders, in the DFT code, 2 runs (2 to 4 atoms): 72 to 228 s each on 4 vCPUs (AMD EPYC).", "PBE0-D3(BJ) relaxations and vibrations, in the DFT code (2 atoms): 36 s on 4 vCPUs (AMD EPYC).", "CCSD(T) in a triple-zeta basis, and MP2 in a quadruple-zeta one, in the DFT code (4 atoms): 56 s on 8 vCPUs (AMD EPYC).", "CCSD(T) in a triple-zeta basis, and MP2 in a quadruple-zeta one, in the DFT code (2 atoms): 5 s on 4 vCPUs (AMD EPYC)."]}